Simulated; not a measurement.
{"conductor": "Nb (bcc)", "boundary": "Σ17 (530)[001] symmetric tilt boundary", "disorientation_deg": 28.1, "series": ["The resistance of grain boundaries in Nb (bcc): symmetric tilt about [001]", "The resistance of the Σ17 (530)[001] symmetric tilt boundary in cubic conductors"], "method": "Landauer transmission at zero bias between two semi-infinite perfect crystals, from plane-wave PAW DFT in our DFT code, in r²SCAN, PBEsol and LAK (the meta-GGA of Lebeda, Aschebrock and Kümmel), all on one structure. The junction's potential comes from a slab of 97 atoms, with about 15 Å or more of each crystal, k-points that span 38 Å or more, a Gaussian smearing of 0.1 eV and no search for lower electronic states. Each crystal's potential comes from a bulk run of its own. The plane waves fade out smoothly around 330 eV in r²SCAN, 300 eV in PBEsol and 570 eV in LAK. The conductance per area, G, is averaged over the electrons' energies at 300 K, with the atoms at rest, and is summed over 655 inequivalent k-points in r²SCAN, which the program refined. With G₁ and G₂ the perfect crystals' ballistic conductances, the specific resistance is 1/G − (1/G₁ + 1/G₂)/2, a formula that takes the arriving electrons' directions to be randomised. 1 fΩ m² is 10⁻¹⁵ Ω m². In r²SCAN, PBEsol and LAK we left out the program's second self-consistent run, at 300 K and on refined k-points.", "structure_found_by": "The clean boundary is flat, ordered and at 0 K. 1,627 trials on interatomic potentials, ranked by the learned potential PET-MAD, proposed its forms. r²SCAN relaxed the best in a periodic bicrystal, whose boundaries are about 13 Å apart, and this is the lowest that ended soundly, or the simplest that ties with it. It was then set between two perfect crystals at r²SCAN's lattice, which were held at the offset of that bicrystal's grains, and r²SCAN relaxed the 26 Å between them again, in a slab with about 7 Å or more of each.", "tests": "On 15 ordered grain boundaries in 11 conductors, 25 Å of each crystal in the slab changed the resistance by at most 0.5%. Relaxing a region about 10 Å thicker around each of those boundaries changed its resistance by at most 2%. As a second code, SIESTA with TBtrans repeated 200 of our smaller ordered boundaries in PBEsol, on the same structures and by the same formula. Of those, 95 had a guest, and 183 were drawn at random. It gave no result on 2 more. Our DFT code's whole resistance differed from SIESTA's by a median 1.3%, and by at most 20%.", "lab_check": "This method missed its lab check. As a share of what measured polycrystals show for each boundary crossed, which is itself uncertain by up to twofold, the median resistance of clean coincidence boundaries was about 90% in Al, 20% in Cu and 20% in Ni. Against less certain measurements it was about 50% in Au and 80% in Mo. Aluminium's coherent twin resisted 9 times as much as in its one measurement, in each of two programs. Earlier studies by this method missed too, as real boundaries in bulk metals resisted more than the calculated ones.", "results": {"r²SCAN": {"specific_resistance_fOhm_m2": 0.552, "conductance_per_fOhm_m2": 0.9253, "perfect_crystal's_ballistic_conductance_per_fOhm_m2": 1.89, "percent_of_channels_reflected": 51.1, "program's_estimate_of_the_k_sum's_error_in_the_conductance_percent": 0.7}, "PBEsol": {"specific_resistance_fOhm_m2": 0.536, "conductance_per_fOhm_m2": 0.944, "perfect_crystal's_ballistic_conductance_per_fOhm_m2": 1.91, "percent_of_channels_reflected": 50.6, "program's_estimate_of_the_k_sum's_error_in_the_conductance_percent": 0.7}, "LAK": {"specific_resistance_fOhm_m2": 0.569, "conductance_per_fOhm_m2": 0.9044, "perfect_crystal's_ballistic_conductance_per_fOhm_m2": 1.86, "percent_of_channels_reflected": 51.5, "program's_estimate_of_the_k_sum's_error_in_the_conductance_percent": 0.7}}, "range_across_methods_as_percent_of_their_mean": 6.1, "resistivity_that_one_such_boundary_across_a_line_every_10_nm_would_add_uOhm_cm": {"r²SCAN": 5.52, "PBEsol": 5.36, "LAK": 5.69}, "copper_calculated_likewise": {"boundary": "Σ5 (210)[001] symmetric tilt boundary", "specific_resistance_fOhm_m2": {"r²SCAN": 0.142, "PBEsol": 0.14, "LAK": 0.146}, "this_boundary's_over_that": {"r²SCAN": 3.9, "PBEsol": 3.8, "LAK": 3.9}}, "the_boundary": {"about": "In r²SCAN, for the clean boundary in the periodic bicrystal. A bond joins atoms within 3.99 Å. An atom is disturbed if its neighbours lie, as a root mean square, over a tenth of the shortest bond from their places in either grain. The grains are distorted even in their middles, so the bicrystal's two boundaries interact. ", "lattice_constants_A": [3.303, 3.303, 3.303], "energy_J_m2": 1.072, "excess_volume_A3_per_A2": 0.19, "repeat's_area_A2": 31.8, "the_boundary's_plane_is": "no mirror or glide plane", "disturbed_atoms_per_nm2": 34.6, "net_bonds_missing_per_nm2": 0.0, "shortest_distances_A": {"bicrystal": {"Nb–Nb": 2.57}, "bulk": {"Nb–Nb": 2.86}}}, "its_electrons": {"method": "r²SCAN", "percent_reflected_at_0.15_eV_below_the_Fermi_level_at_it_and_0.15_eV_above": [54, 51, 51], "least_and_most_Bader_charge_e": {"between_the_crystals": {"Nb": [-0.11, 0.1]}, "in_the_lower_crystal": {"Nb": -0.01}}}, "structure": {"repeat_in_the_plane_A": [[3.3034, 0.0, 0.0], [1.6517, 9.6311, 0.0]], "lower_crystal": {"fills_the_heights_below_A": -0.19, "vectors_A": [[3.3034, 0.0, 0.0], [1.6517, 9.6311, 0.0], [1.6517, 2.2661, 0.5665]], "atoms_A": [["Nb", 0.949, 0.0, 6.325]]}, "atoms_between_A": [["Nb", 0.949, 3.988, 0.101], ["Nb", 2.598, 6.246, 0.671], ["Nb", 4.246, 8.504, 1.222], ["Nb", 0.947, 1.147, 1.772], ["Nb", 2.606, 3.428, 2.358], ["Nb", 4.252, 5.698, 2.947], ["Nb", 2.585, 7.964, 3.5], ["Nb", 2.589, 0.589, 4.024], ["Nb", 0.962, 2.844, 4.604], ["Nb", 2.616, 5.146, 5.202], ["Nb", 4.233, 7.446, 5.798], ["Nb", 0.917, 0.032, 6.325], ["Nb", 2.603, 2.242, 6.844], ["Nb", 0.989, 4.59, 7.407], ["Nb", 2.617, 6.929, 8.067], ["Nb", 4.199, 9.122, 8.709], ["Nb", 0.914, 1.671, 9.141], ["Nb", 2.659, 4.054, 9.518], ["Nb", 1.11, 6.414, 10.284], ["Nb", 2.517, 8.639, 11.236], ["Nb", 2.502, 1.224, 11.484], ["Nb", 0.936, 3.606, 11.583], ["Nb", 3.303, 6.099, 12.65], ["Nb", 2.367, 3.606, 13.718], ["Nb", 0.801, 1.224, 13.816], ["Nb", 4.09, 8.639, 14.064], ["Nb", 2.193, 6.414, 15.017], ["Nb", 3.948, 4.054, 15.783], ["Nb", 2.39, 1.671, 16.159], ["Nb", 2.408, 9.122, 16.591], ["Nb", 3.99, 6.929, 17.233], ["Nb", 2.315, 4.59, 17.893], ["Nb", 0.7, 2.242, 18.456], ["Nb", 2.387, 0.032, 18.976], ["Nb", 2.374, 7.446, 19.503], ["Nb", 3.991, 5.146, 20.099], ["Nb", 2.341, 2.844, 20.696], ["Nb", 0.715, 0.589, 21.276], ["Nb", 4.022, 7.964, 21.8], ["Nb", 2.355, 5.698, 22.353], ["Nb", 0.698, 3.428, 22.943], ["Nb", 2.357, 1.147, 23.528], ["Nb", 2.361, 8.504, 24.079], ["Nb", 4.009, 6.246, 24.63], ["Nb", 2.354, 3.988, 25.2]], "upper_crystal": {"fills_the_heights_above_A": 25.491, "vectors_A": [[-3.3034, 0.0, 0.0], [-1.6517, -9.6311, 0.0], [-1.6517, -2.2661, 0.5665]], "atoms_A": [["Nb", 2.354, 0.0, 18.975]]}}, "run_times": ["r²SCAN relaxation between two leads, in our DFT code (69 atoms): 71 s on 32 vCPUs (AMD EPYC).", "r²SCAN transmission in our DFT code (97 atoms): 1,695 s on 32 vCPUs (AMD EPYC 9755).", "PBEsol transmission in our DFT code (97 atoms): 1,165 s on 32 vCPUs (Intel Xeon).", "LAK transmission in our DFT code (97 atoms): 968 s on 32 vCPUs (AMD EPYC)."]}